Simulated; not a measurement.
{"formula": "CaMoO4", "space_group": "I4_1/a", "property": "the optical frequencies, with the atoms that move in each", "method": {"name": "lattice dynamics at Γ, starting from the crystal as relaxed in rVV10", "program": "VASP 6.6.1", "run_in": "rVV10", "as_run": ["VASP calculated the vibrations at Γ from displacements in rVV10, for the relaxed crystal."], "in_general": "The harmonic frequencies at the zone centre of the primitive cell are calculated in the ground state's own method and magnetic order, for a metal or an insulator. They leave out the longitudinal shift, anharmonicity and the rest of the zone, so they can't show that a crystal is stable. Against 15 or more crystals' measurements, r²SCAN's and HSE06's highest frequency was typically 2 or 3% off, more if soft. Our DFT code gives the force constants, or VASP the forces on displaced atoms, from which our own scripts take them. The scripts impose the crystal's symmetry and the acoustic sum rule, and find the modes."}, "notes": ["VASP calculated the vibrations at Γ from displacements in rVV10, for the relaxed crystal."], "values": {"lowest_optical_vibration_at_Γ_in_cm⁻¹": 114, "highest_vibration_at_Γ_without_the_longitudinal_shift_in_cm⁻¹": 844}, "structure": {"origin_choice": 2, "cell": {"a": 5.258, "c": 11.457}, "sites": [["Ca", "4a", 0, 0.25, 0.125], ["Mo", "4b", 0, 0.25, 0.625], ["O", "16f", 0.1512, 0.0055, 0.7102]], "relaxed_in": "rVV10", "starting_structure": "a measured one from the Crystallography Open Database"}, "notes_on_the_results": {"notes": ["Optical vibrations at Γ in cm⁻¹, each with the element that has the largest share of its kinetic energy: 114 (72% Mo), 144 (×2, 61% Mo), 146 (×2, 95% O), 188 (62% Ca), 189 (×2, 83% Ca), 202 (×2, 75% Ca), 204 (100% O), 215 (91% Ca), 237 (79% O), 258 (100% O), 265 (×2, 87% O), 302 (×2, 85% O), 308 (100% O), 318 (95% O), 380 (96% O), 391 (×2, 94% O), 414 (100% O), 415 (96% O), 741 (83% O), 759 (×2, 78% O), 762 (×2, 80% O), 809 (79% O), 844 (100% O), 844 (100% O). In a polar crystal these are the transverse frequencies.", "Each element's frequency in cm⁻¹, if one of its atoms moved in every primitive cell, all in step, with the other atoms held, as a root mean square over sites and directions: Ca 195, Mo 374 and O 487. The root mean square of all the frequencies at Γ, with the three acoustic ones as zero, is 433 cm⁻¹."]}, "run_times": {"this_calculation": ["VASP, rVV10 forces in one displaced cell for Γ phonons, 10 runs (12 atoms, 75 k-points): 84 s to 2.5 min each on 16 vCPUs, summing to 19 min."]}}